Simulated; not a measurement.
{"formula": "Rb8Sb2Se", "space_group": "Immm", "property": "refractive index and optical absorption", "method": {"name": "r²SCAN+rVV10 by independent particles, moved to HSE06's gap, without excitons, local fields, phonons or spin–orbit coupling", "program": "dft", "known_error": "In our tests on 54 crystals with direct gaps over 1.2 eV, it missed the refractive index measured below the gap by 3% on average, while Abbe numbers were about a quarter too high, and absorption near the edge was often only half the measured."}, "notes": ["If p, d or f levels of Sb form a band edge, spin–orbit coupling mixes them, which can brighten a weak or forbidden transition, though not one that parity forbids, and can shrink the spread between polarisations.", "The remaining notes are on the crystal's structure and ground state.", "Without spin–orbit coupling, a narrow gap in r²SCAN+rVV10 of a compound of Sb, Te, Hg or Tl can be too wide as well as too narrow."], "caution": "Some of these results are doubtful; see the notes after them.", "structure": {"cell": {"a": 6.119, "b": 8.286, "c": 18.521}, "sites": [["Rb", "4g", 0, 0.2593, 0], ["Rb", "4i", 0, 0, 0.195], ["Rb", "8l", 0, 0.2448, 0.3562], ["Sb", "4j", 0.5, 0, 0.3228], ["Se", "2b", 0, 0.5, 0.5]], "relaxed_in": "r²SCAN+rVV10", "starting_structure": "a calculated one from the Alexandria database"}, "values": {"refractive_index_at_long_wavelengths": 2.37, "electronic_permittivity": 5.62, "refractive_index_at_589_nm": 2.78, "refractive_index_at_589_nm_by_polarisation": {"along a": 2.79, "along b": 2.64, "along c": 2.91}, "birefringence_at_long_wavelengths": 0.071, "birefringence_at_589_nm": 0.276, "abbe_number": null, "onset_of_direct_absorption_at_1_per_μm_eV": 1.21, "onset_above_band_gap_eV": 0.27, "onset_of_direct_absorption_at_10_per_μm_eV": 2.17, "direct_absorption_at_589_nm_per_μm": 8.3, "efficiency_of_an_ideal_solar_cell_0.5_μm_thick_by_direct_absorption_percent": 24.3}, "ground_state": {"method": "r²SCAN+rVV10", "program": "dft", "energy_above_hull_meV_per_atom": 12, "magnetic_order": "none"}, "notes_on_the_results": {"notes": ["Every transition is moved up by 0.24 eV, which makes the least direct gap 1.05 eV, as in HSE06. The band gap in HSE06 is 0.94 eV, and without phonons nothing is absorbed between the two.", "The transition across r²SCAN+rVV10's least direct gap, at Γ, is weak: its Kane energy 2|p|²/m is 0.96 eV, as a mean over polarisations (2.9 along a, 0.00 along b and 0.00 along c). The first transition at that point whose mean Kane energy is 1 eV or more lies 0.23 eV higher.", "Some polarisation reaches 1 per μm at 1.07 eV, and at 1.42 eV all of them do, a spread of 0.35 eV. By axis, it is first reached at 1.07 eV along a, 1.29 eV along b and 1.42 eV along c.", "Up to 8 eV, the mean ε₂, smoothed by 0.1 eV, has peaks of 6.5 at 3.4 eV and 2.1 at 7.1 eV.", "Light of 589 nm lies above the direct gap, so the index there is the real part of a complex one, which we haven't tested and which can change fast with the wavelength. The mean index rises by 0.0047 from 656 to 486 nm, for an Abbe number of 383.1, which doesn't count, since the crystal absorbs at or near those wavelengths.", "Sunlight (AM1.5G) offers 51.5 mA/cm² above the band gap of 0.94 eV, of which a film 500 nm thick on a mirror, with no reflection at its front, absorbs 40.9 by direct transitions. With only the radiative loss of a perfect absorber with that gap, a film's efficiency would be 24.3%.", "Spin–orbit coupling, which is left out, narrows the least direct gap by 0.09 eV, and may move the onsets by as much.", "The onsets share the error of HSE06's gap. In our tests on 27 semiconductors to which it gave under 1 eV, HSE06 missed the measured gap by 0.2 eV on average."]}, "run_times": {"this_property": ["HSE06 single point with band energies (11 atoms, 48 k-points, bands at 2 k-points): 31 s on 32 vCPUs (Intel Xeon).", "r²SCAN+rVV10 single point with independent-particle optics (11 atoms, 72 k-points, 137 bands, k·p interpolation between the k-points): 1.9 min on 4 vCPUs (Intel Xeon).", "r²SCAN+rVV10 single point with independent-particle optics (11 atoms, 72 k-points, 1 k-point for the optics, 21 empty bands): 78 s on 4 vCPUs (Intel Xeon).", "Together these used 29 vCPU-minutes."]}}